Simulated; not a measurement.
{"formula": "V6GaSi", "space_group": "Pm-3", "property": "magnetocrystalline anisotropy and orbital moments", "method": {"name": "r²SCAN with spin–orbit coupling, by second variation with a local stand-in for r²SCAN's exchange–correlation kernel in the spins' response", "program": "dft", "known_error": "We haven't tested its orbital moments against measurements."}, "notes": ["Orbital moments are means over a site's atoms, within atomic spheres, in second variation, and positive where parallel to the atom's spin.", "The finest k-mesh has 432 points, with 68 empty bands and a smearing of 0.1 eV."], "caution": "The crystal's structure or ground state is in some doubt; see the notes after the results.", "values": {"anisotropy_constant_MJ_per_m3": null, "spin_magnetisation_T": 0.26, "orbital_moments_μB": {"spins along a": {"V": -0.005}}}, "structure": {"cell": {"a": 4.716}, "sites": [["V", "6f", 0.2567, 0, 0.5], ["Ga", "1a", 0, 0, 0], ["Si", "1b", 0.5, 0.5, 0.5]], "relaxed_in": "r²SCAN", "starting_structure": "a calculated one from the Materials Project"}, "ground_state": {"method": "r²SCAN", "program": "dft", "energy_above_hull_meV_per_atom": 27, "magnetic_order": "ferromagnetic"}, "notes_on_the_results": {"notes": ["Spin–orbit coupling is added to the collinear state by second variation. In r²SCAN the spin moments within atomic spheres are V 0.28 μB.", "The crystal and its order are cubic, so to second order in the coupling no direction is favoured. The fourth-order constant that is left isn't calculated. In a metal it is usually some hundredths of a MJ/m³, but can be much more where an atom has a large orbital moment.", "The remaining notes are on the crystal's structure and ground state.", "DFT often gives a metal weak moments that the real one lacks, so this one's may not be real."]}, "run_times": {"this_property": ["r²SCAN single point with force-theorem magnetic anisotropy (8 atoms, 432 k-points, spin-polarised): 37 s on 4 vCPUs (AMD EPYC)."]}}